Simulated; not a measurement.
{"formula": "InCrO3", "space_group": "Pnma", "property": "magnetic ground state among collinear orders", "method": {"name": "r²SCAN+U (U = 1 eV on Cr)", "program": "dft", "known_error": "On oxides and halides with a U in our tests, it told rightly whether a magnet has a net moment or is an antiferromagnet in 158 of 184, missed measured ordered moments by 0.3 μB on average, and gave an order to 10 of 11 that really have none."}, "notes": ["The moments are spins alone, and a site's is that within a sphere whose radius is about 0.4 of its atom's shortest bond.", "In our tests on oxides, the gap in r²SCAN with a U missed measured ones by 0.5 eV on average, and was about as often too wide as too narrow."], "caution": "Some of these results are doubtful; see the notes after them.", "values": {"magnetic_order": "antiferromagnetic", "kind_of_order_is_decided_in_this_method": true, "net_moment_μB_per_formula_unit": 0.0, "site_moments_μB": {"Cr": [2.41, -2.41]}, "list_of_orders": [{"order": "the ground state's order (spins opposed in all of the Cr–Cr pairs at 3.73 Å, none at 3.79 Å and none at 5.38 Å)", "energy_meV_per_magnetic_atom": -15.9}, {"order": "spins opposed in all of the Cr–Cr pairs at 3.73 Å, half at 3.79 Å and none at 5.38 Å", "energy_meV_per_magnetic_atom": -12.9}, {"order": "spins opposed in all of the Cr–Cr pairs at 3.73 Å, all at 3.79 Å and none at 5.38 Å", "energy_meV_per_magnetic_atom": -10.4}, {"order": "spins opposed in half of the Cr–Cr pairs at 3.73 Å, none at 3.79 Å and all at 5.38 Å", "energy_meV_per_magnetic_atom": -8.4}, {"order": "parallel spins", "energy_meV_per_magnetic_atom": 0}]}, "structure": {"cell": {"a": 5.37, "b": 7.572, "c": 5.172}, "sites": [["In", "4c", 0.0612, 0.25, 0.4794], ["Cr", "4a", 0, 0, 0], ["O", "4c", 0.4415, 0.25, 0.6255], ["O", "8d", 0.1955, 0.5665, 0.6918]], "relaxed_in": "r²SCAN+U (U = 1 eV on Cr)", "starting_structure": "a calculated one from the Materials Project"}, "measured": ["The measured magnetic order is antiferromagnetic, in a C-type pattern, at 1.5 K, by neutron diffraction, on a polycrystal (Ding et al., arXiv:1702.04523, 2017).", "The measured ordered moment of its Cr atoms is 2.5 μB, at 1.5 K, by neutron diffraction, on a polycrystal (Ding et al., arXiv:1702.04523, 2017).", "A real order can be non-collinear, or repeat over a longer distance than any of the few arrangements that are calculated.", "An ordered moment that is measured by neutrons includes the orbital part, and in an antiferromagnet is lowered by zero-point fluctuations of the spins, while a calculated one is the spin within a sphere."], "ground_state": {"method": "r²SCAN+U", "program": "dft", "energy_above_hull_meV_per_atom": 39}, "notes_on_the_results": {"notes": ["By their coarse meshes of k-points, the list's energies can be several meV off.", "Spins are opposed in all of the Cr–Cr pairs at 3.73 Å and in none at 3.79 Å. The spins form alternating (100) layers, 2.7 Å apart. The pairs that O bridges at over 140° are Cr–O–Cr at 3.73 Å (141°), all opposed.", "This is the lowest state found from 18 collinear starts. The list's distances and energies, per Cr, are from rougher runs with fewer k-points, on the structure relaxed from parallel spins. With the two compared states relaxed and with the full k-points, this state lies 16.6 meV per Cr below parallel spins. The list leaves out further states, from −8.1 up."]}}